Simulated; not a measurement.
{"property": "hyperfine couplings of a paramagnetic defect, as ESR and ENDOR would see them", "host": "3C-SiC", "formula": "SiC", "defect": "Mn on a site of Si", "symbol": "Mn_Si", "charge": -1, "spin_S": "2", "method": "Every coupling is calculated by DFT, and not measured, in the plane-wave PAW program VASP 6.6.1 (a patched build), with the tensors as in Szász, Hornos, Marsman and Gali (Phys. Rev. B 88, 075202). Each is under its method's name: the screened hybrid HSE06; DD-PBE0, an unscreened hybrid with a share of 1/ε∞ = 0.153 of exact exchange (with ε∞ from r²SCAN in our DFT code); the meta-GGA r²SCAN; or the GGA PBEsol. With less exact exchange a trapped carrier tends to spread further. The cell has 216 sites, on r²SCAN's lattice from our DFT code, with the Γ point alone, a cutoff of 400 eV and the PAW files C, Mn_pv and Si_GW. The starting structure and the spin came from an earlier search over sites, shapes and spins, in r²SCAN and HSE06 in our DFT code. That state was first relaxed more tightly in HSE06 in that program. HSE06 relaxed it at that spin, aiming at forces under 0.05 eV/Å. Each method was then made self-consistent at that one structure and spin, from HSE06's orbitals. The contact term includes VASP's perturbative term for the core's polarisation at C and Mn, which VASP finds with a GGA's potential in every method. It leaves out the frozen core's polarisation at Si. No zero-field splitting is given, since this method can't give one for spins on heavier atoms or on separate anions. The calculation is scalar-relativistic, with no spin–orbit coupling, and so has no g shift and no orbital term. It has no vibrations either. Nuclear spins, moments and abundances are from EasySpin's table, after Stone (IAEA INDC(NDS)-0658 and 0650).", "lab_check": "For transition-metal guests' own nuclei, the method missed its check against 28 measured couplings: HSE06's median error in a coupling's size was 39%, with 8 within 30%. DD-PBE0's was 39%, r²SCAN's 51% and PBEsol's 48%. Even the 16 d³ and d⁵ ions of V to Fe, which have little orbital moment, were all too small in size in HSE06, by 30 to 57%. The 5 d⁷ and d⁸ ions of Co, Ni and Cu, whose orbital term is left out, were all too large, by 15 to 216%. For nuclei other than transition-metal guests' own, the method passed its check against 73 measured couplings of 45 centres: HSE06's median error in a coupling's size was 7%, with 65 within 30%. DD-PBE0's was 7%, r²SCAN's 10% and PBEsol's 19%. HSE06's median error in 16 measured quadrupole couplings' sizes was 8%, and 58 of 71 centres had the point group of their source's model. Signs weren't checked, and many of the measured values were read from abstracts or from others' tables. Another 8 measured centres have no finished calculation.", "known_error": "In tests in HSE06 on a few centres, the largest coupling of the atom with the most spin changed by up to 7% in a cell twice as large (5 centres, in SiC, AlN, Si₃N₄ and HfO₂), by up to 3% with a higher cutoff and finer grids (9 centres), and by under 1% when relaxed further (10). In the first two of those tests, weaker couplings changed by up to 11% and 6%. All of those were at the Γ point. For five more centres in smaller cells of InGaZnO₄, In₂O₃ and ZnO, three of them at a mean-value point, the higher cutoff and finer grids changed none by over 4%. In narrower gaps the spin reaches further, and the errors are larger: for Se⁺ in Si, in PBEsol, 512 sites on a mesh changed the nearest Si's coupling by about 20%, and a weaker one by over a factor of two. Each PAW file was tested on a few small radicals or free ions, against all-electron X2C in PySCF in the same functional, with the coupling's operator by our own code. Each isotope below has VASP's error in a for the worst test with s-like spin, and for the worst with pure p or d spin, whose a comes from polarisation alone, where there was such a test. Those errors are percentages of the all-electron HSE06 value, and a positive one lies on the side away from zero. With p or d spin, much of r²SCAN's and PBEsol's difference from HSE06 in a is this error in the core's treatment, so b and the atoms' spins compare the functionals more fairly. The field gradients weren't tested in that way. Quadrupole couplings of B, Zn, Ga, Ge and In may be somewhat off. Searching 47 defects again, with three times the random moves, found a state that was over 0.1 eV lower at 5 of their 154 stable charges (3%), all in oxides.", "definitions": "Couplings are for H = S·A·I, with the state's whole spin S, and include the sign of the isotope's magnetic moment. The isotropic part a is the contact term. The axial part b is half of the dipolar principal value of largest size, so an axial tensor has a + 2b along its axis and a − b across it. At g = 2, 28.0 MHz splits a line by 1 mT. Vzz is the electric field gradient's principal value of largest size, and η is |Vxx − Vyy|/|Vzz|. In the methods other than HSE06, b and Vzz are from the principal values whose axes lie nearest to HSE06's. An atom's spin is the net spin, in electrons, of all the space that is nearer to it than to any other atom, so a vacancy's is shared among its neighbours. The parts by angular momentum are those within its PAW sphere, which misses much of a diffuse orbital and can take in some of a neighbour's. Places are in Å from the defect's middle. They and the axes are in the Cartesian frame of the primitive cell below. A small v is a vacancy.", "notes": ["Spin lies in the d shell of Mn. Except in high-spin d⁵ and octahedral d³, the missing orbital term can change its couplings by up to a factor of three, or even their sign.", "No mesh was run in this host to show the one k-point's error. In most centres in 4H-SiC a mesh moves some shell's coupling by over a tenth in PBEsol, so some here are probably as rough."], "structure_in_HSE06": {"in_words": "One Mn lies on a 4-fold site of Si, with 4 C at 2.01 Å.", "atoms_as_element_x_y_z_spin": ["Mn 0.00 0.00 0.00 3.81", "C 1.13 1.18 1.18 -0.03", "C -1.13 1.18 -1.18 -0.03", "C 1.13 -1.18 -1.18 -0.03", "C -1.13 -1.18 1.18 -0.03"]}, "spin_on_all_atoms_by_element": {"HSE06": {"C": -0.07, "Mn": 3.81, "Si": 0.25}, "DD-PBE0": {"C": 0.05, "Mn": 3.63, "Si": 0.32}, "r²SCAN": {"C": 0.09, "Mn": 3.52, "Si": 0.39}, "PBEsol": {"C": 0.29, "Mn": 3.04, "Si": 0.68}}, "isotopes": {"⁵⁵Mn": {"I": "5/2", "γ/2π_MHz/T": 10.529, "Q_barn": 0.33, "natural_abundance_percent": 100.0, "tests_on_radicals": {"with pure d spin": {"all_electron_a_in_HSE06_MHz": -291, "VASP's_error_percent": {"HSE06": -9, "r²SCAN": 13, "PBEsol": 0}}}}, "¹³C": {"I": "1/2", "γ/2π_MHz/T": 10.708, "natural_abundance_percent": 1.07, "tests_on_radicals": {"with s-like spin": {"all_electron_a_in_HSE06_MHz": 288, "VASP's_error_percent": {"HSE06": 1, "r²SCAN": 9, "PBEsol": 5}}, "with pure p spin": {"all_electron_a_in_HSE06_MHz": 83.2, "VASP's_error_percent": {"HSE06": 5, "r²SCAN": 40, "PBEsol": 19}}, "VASP's_error_in_b_in_HSE06_percent": 3}}, "²⁹Si": {"I": "1/2", "γ/2π_MHz/T": -8.465, "natural_abundance_percent": 4.6832, "tests_on_radicals": {"with s-like spin": {"all_electron_a_in_HSE06_MHz": -416, "VASP's_error_percent": {"HSE06": 1, "r²SCAN": -5, "PBEsol": 2}}, "with pure p spin": {"all_electron_a_in_HSE06_MHz": -145, "VASP's_error_percent": {"HSE06": 3, "r²SCAN": -15, "PBEsol": 8}}, "VASP's_error_in_b_in_HSE06_percent": -1}}}, "about_the_shells": "No symmetry was imposed on the runs. The approximate point group has those of the crystal's operations that keep the nearby atoms within 0.07 Å (0.2 Å in a flexible network, if its bonds match), and the main spins and their couplings within 15%, in HSE06 or on a mesh if one was run. Spins and tensors are averaged over it, since the supercell and its k-point often have less symmetry than the defect. Where they split like nuclei by more than that, the group found is too low. A shell is the nuclei of one element that lie about as far from the defect's middle and whose principal values match within about 5% of the largest, by symmetry or by chance. Its values are their mean, and its place, neighbours and axis are those of one of them. Only the defect's own atoms, those with the most spin and the most strongly coupled are given, and none that lies nearly as close to the defect's image in the next cell. The values are for one frozen structure, whose spin can be gathered on fewer atoms than ESR finds. A real centre that hops or tunnels between like distortions shows their average, and one on another of the host's sites may differ.", "approximate_point_group": "D2d", "shells": [{"nucleus": "⁵⁵Mn", "count": 1, "role": "the defect's own and the one with the most spin in HSE06", "place_Å": "0.00 0.00 0.00", "neighbours": "4 C at 2.01 Å", "spin_on_each_atom": {"HSE06": 3.811, "DD-PBE0": 3.627, "r²SCAN": 3.522, "PBEsol": 3.035}, "spin_in_its_sphere_in_HSE06": {"s": 0.029, "p": 0.067, "d": 3.571}, "isotropic_a_MHz": {"DD-PBE0": -66.6, "r²SCAN": -33.8}, "core's_part_of_a_in_HSE06_MHz": -229, "axial_b_MHz": {"HSE06": 3.55, "DD-PBE0": 3.9, "r²SCAN": 2.88, "PBEsol": 1.51}, "principal_values_in_HSE06_MHz": [-74.5, -74.5, -63.9], "axis_of_b_in_HSE06": "1.00 0.00 0.00", "quadrupole_coupling_eQVzz/h_MHz": {"HSE06": 22.3, "DD-PBE0": 22.6, "r²SCAN": 23.7, "PBEsol": 25.6}, "η_in_HSE06": 0.0}, {"nucleus": "¹³C", "count": 4, "place_Å": "-1.13 -1.18 1.18", "from_the_nearest_atom_with_the_most_spin_Å": 2.01, "neighbours": "3 Si at 1.82 to 1.86 Å and 1 Mn at 2.01 Å", "spin_on_each_atom": {"HSE06": -0.029, "DD-PBE0": -0.007, "r²SCAN": -0.003, "PBEsol": 0.022}, "spin_in_its_sphere_in_HSE06": {"s": -0.007, "p": -0.04}, "isotropic_a_MHz": {"DD-PBE0": -8.99, "r²SCAN": -7.88}, "core's_part_of_a_in_HSE06_MHz": 1.74, "axial_b_MHz": {"HSE06": -1.38, "DD-PBE0": -1.23, "r²SCAN": -1.22, "PBEsol": -0.9}, "principal_values_in_HSE06_MHz": [-12.8, -9.48, -7.89], "axis_of_b_in_HSE06": "0.99 0.07 -0.07"}, {"nucleus": "²⁹Si", "count": 8, "place_Å": "2.16 -2.19 -0.01", "from_the_nearest_atom_with_the_most_spin_Å": 3.07, "neighbours": "4 C at 1.86 to 1.90 Å", "spin_on_each_atom": {"HSE06": 0.015, "DD-PBE0": 0.017, "r²SCAN": 0.018, "PBEsol": 0.022}, "spin_in_its_sphere_in_HSE06": {"s": 0.003, "p": 0.004, "d": 0.001}, "isotropic_a_MHz": {"DD-PBE0": -7.88, "r²SCAN": -8.29}, "axial_b_MHz": {"HSE06": -0.59, "DD-PBE0": -0.57, "r²SCAN": -0.53, "PBEsol": -0.52}, "principal_values_in_HSE06_MHz": [-9.05, -7.46, -7.07], "axis_of_b_in_HSE06": "0.74 -0.62 0.24"}, {"nucleus": "²⁹Si", "count": 4, "place_Å": "0.00 -2.20 -2.20", "from_the_nearest_atom_with_the_most_spin_Å": 3.11, "neighbours": "4 C at 1.82 to 1.89 Å", "spin_on_each_atom": {"HSE06": 0.024, "DD-PBE0": 0.026, "r²SCAN": 0.027, "PBEsol": 0.03}, "spin_in_its_sphere_in_HSE06": {"s": 0.003, "p": 0.004, "d": 0.005}, "isotropic_a_MHz": {"DD-PBE0": -6.24, "r²SCAN": -6.54}, "axial_b_MHz": {"HSE06": -0.47, "DD-PBE0": -0.45, "r²SCAN": -0.43, "PBEsol": -0.44}, "principal_values_in_HSE06_MHz": [-7.16, -5.93, -5.6], "axis_of_b_in_HSE06": "0.36 0.66 0.66"}, {"nucleus": "¹³C", "count": 4, "place_Å": "1.09 -3.29 -3.29", "from_the_nearest_atom_with_the_most_spin_Å": 4.78, "neighbours": "4 Si at 1.87 to 1.89 Å", "spin_on_each_atom": {"HSE06": 0.009, "DD-PBE0": 0.011, "r²SCAN": 0.011, "PBEsol": 0.011}, "spin_in_its_sphere_in_HSE06": {"s": 0.002, "p": 0.004}, "isotropic_a_MHz": {"DD-PBE0": 3.66, "r²SCAN": 4.42}, "core's_part_of_a_in_HSE06_MHz": -0.16, "axial_b_MHz": {"HSE06": 0.36, "DD-PBE0": 0.37, "r²SCAN": 0.37, "PBEsol": 0.32}, "principal_values_in_HSE06_MHz": [3.79, 2.75, 2.69], "axis_of_b_in_HSE06": "-0.30 0.68 0.68"}, {"nucleus": "¹³C", "count": 8, "place_Å": "3.28 -3.28 -1.09", "from_the_nearest_atom_with_the_most_spin_Å": 4.76, "neighbours": "4 Si at 1.88 to 1.90 Å", "spin_on_each_atom": {"HSE06": -0.002, "DD-PBE0": -0.001, "r²SCAN": -0.001, "PBEsol": 0.002}, "spin_in_its_sphere_in_HSE06": {"p": -0.002}, "isotropic_a_MHz": {"DD-PBE0": 1.45, "r²SCAN": 1.8}, "core's_part_of_a_in_HSE06_MHz": 0.13, "axial_b_MHz": {"HSE06": 0.08, "DD-PBE0": 0.11, "r²SCAN": 0.09, "PBEsol": 0.12}, "principal_values_in_HSE06_MHz": [1.13, 0.9, 0.87], "axis_of_b_in_HSE06": "0.83 -0.51 -0.21"}, {"nucleus": "¹³C", "count": 4, "place_Å": "-3.25 1.09 1.09", "from_the_nearest_atom_with_the_most_spin_Å": 3.6, "neighbours": "4 Si at 1.89 to 1.90 Å", "spin_on_each_atom": {"HSE06": 0.002, "DD-PBE0": 0.003, "r²SCAN": 0.003, "PBEsol": 0.004}, "spin_in_its_sphere_in_HSE06": {"p": 0.001}, "isotropic_a_MHz": {"HSE06": 0.1, "DD-PBE0": 0.32, "r²SCAN": 0.58}, "core's_part_of_a_in_HSE06_MHz": -0.04, "axial_b_MHz": {"HSE06": 0.4, "DD-PBE0": 0.38, "r²SCAN": 0.38, "PBEsol": 0.33}, "principal_values_in_HSE06_MHz": [0.89, -0.39, -0.21], "axis_of_b_in_HSE06": "0.91 -0.29 -0.29"}, {"nucleus": "¹³C", "count": 8, "place_Å": "-1.09 1.10 3.28", "from_the_nearest_atom_with_the_most_spin_Å": 3.63, "neighbours": "4 Si at 1.88 to 1.89 Å", "spin_on_each_atom": {"HSE06": 0.002, "DD-PBE0": 0.003, "r²SCAN": 0.003, "PBEsol": 0.004}, "isotropic_a_MHz": {"HSE06": 0.02, "DD-PBE0": 0.09, "r²SCAN": 0.24}, "core's_part_of_a_in_HSE06_MHz": -0.02, "axial_b_MHz": {"HSE06": 0.41, "DD-PBE0": 0.39, "r²SCAN": 0.39, "PBEsol": 0.35}, "principal_values_in_HSE06_MHz": [0.83, -0.45, -0.32], "axis_of_b_in_HSE06": "-0.27 0.25 0.93"}], "agreement_between_methods": {"about": "Each is against HSE06. The overlap is 1 − Σ|s − s′|/Σ(|s| + |s′|) over all atoms, and is 1 where their spins are the same. The counts and the mean are over the shells above that have a principal value of 5 MHz or more in HSE06, and the mean is of the changes' sizes, in the principal value whose axis lies nearest to that of HSE06's largest.", "DD-PBE0": {"overlap_of_the_atoms'_spins": 0.96, "shells_with_the_same_sign_of_a": "4 of 4", "same_strongest_shell": true, "mean_change_in_the_largest_principal_value_percent": 4}, "r²SCAN": {"overlap_of_the_atoms'_spins": 0.93, "shells_with_the_same_sign_of_a": "4 of 4", "same_strongest_shell": true, "mean_change_in_the_largest_principal_value_percent": 19}, "PBEsol": {"overlap_of_the_atoms'_spins": 0.81, "shells_with_the_same_sign_of_a": "4 of 4", "same_strongest_shell": true, "mean_change_in_the_largest_principal_value_percent": 16}}, "host_crystal": {"space_group": "F-43m", "primitive_cell_Å": ["2.1783 -2.1783 0.0000", "-2.1783 0.0000 -2.1783", "2.1783 2.1783 0.0000"], "supercell_matrix": [[-3, 0, 3], [-3, 0, -3], [-3, -6, -3]], "nearest_image_Å": 13.1}, "run_times": ["a rough start in PBEsol or PBEsol+U, an HSE06 relaxation, and the couplings in HSE06 and then in the three other methods, in VASP (216 atoms): 4,560 s on 16 vCPUs (Intel Xeon)."]}